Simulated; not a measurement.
{"formula": "Ba4EuPt3O12", "space_group": "C2/m", "property": "orbital make-up of the electronic states", "method": {"name": "r²SCAN, with Löwdin's projections of the states", "program": "our DFT code", "known_error": "In our tests on 61 crystals, our DFT code and VASP agreed within 0.05 eV on a centre and 1 point on a share nine times in ten, but another choice of orbitals often changes a share by 10 to 60% of itself, and typically moves a centre by 0.1 eV, or by 0.3 for an early metal's d and 0.7 for a metal's p."}, "notes": ["Our DFT code projects the states on free atoms' orbitals, made orthogonal by Löwdin's method, and our own script averages over energy, so counts and shares are approximate.", "A shell's centre is the mean energy of the middle 80% of its filled states, over all its element's atoms, and its marks are the means around their 10% and 90% points. Its count includes its share of the bonds, so a formally empty shell has one too.", "What a shell has below the lowest energy that is counted, as in the 2s bands of N, O and F, is left out, so its count can be short.", "Energies are from the Fermi level, and states are counted down to −12 eV, or −17 for Ba 5p. A shell may have gaps between its marks, so its centre is a mean and needn't be a level. Weight in a distant band can pull a mark far out, and the centre too.", "Densities of states are of both spins, and are converged to about 5%, except beside narrow peaks and in dips. Those at the Fermi level are averaged over about 0.1 eV, so beside a steep edge they take in its tail.", "The rest of the states lies in shells that aren't named, such as most elements' outer s, or in no orbital, as between the atoms. Most metals' empty p shells aren't projected on, so their neighbours' counts and shares take in part of that weight.", "The empty d shell of Ba is projected on for the shares, and not for the counts.", "The d shells of Ba and Eu are wide enough to take in part of the neighbours' states, so their weight in the filled states and at the Fermi level can be too high.", "These states are calculated without spin–orbit coupling, which would split Ba 5p, Eu 4f and Pt 5d.", "The remaining notes are on the crystal's structure and ground state.", "r²SCAN can make the volume of a compound of divalent Eu 5% too small. It also binds trivalent Eu too weakly, by about 0.6 eV for each Eu atom beyond its usual error, in our test against measurement.", "r²SCAN can choose the wrong magnetic order in a metal."], "caution": "The crystal's structure or ground state is in some doubt; see the notes after the results.", "structure": {"cell": {"a": 10.256, "b": 5.861, "c": 11.094, "beta": 113.63}, "sites": [["Ba", "4i", 0.1321, 0, 0.376], ["Ba", "4i", 0.2717, 0, 0.8581], ["Eu", "2a", 0, 0, 0], ["Pt", "2d", 0, 0.5, 0.5], ["Pt", "4i", 0.4337, 0, 0.2334], ["O", "4i", 0.241, 0, 0.093], ["O", "4i", 0.3762, 0, 0.6041], ["O", "8j", 0.0015, 0.2593, 0.8543], ["O", "8j", 0.1113, 0.2775, 0.6463]], "relaxed_in": "r²SCAN", "starting_structure": "a guess, made by putting other elements into another crystal's structure, and relaxing or resizing it with learned potentials"}, "values": {"filled_shells": {"Ba 5p": {"electrons_per_atom": 5.9, "centre_eV": -11.68, "lower_mark_eV": -12.0, "upper_mark_eV": -10.8}, "Eu 5d": {"electrons_per_atom": 1.4, "centre_eV": -3.35, "lower_mark_eV": -7.9, "upper_mark_eV": -1.0}, "Eu 4f": {"electrons_per_atom": 6.2, "centre_eV": -1.18, "lower_mark_eV": -2.2, "upper_mark_eV": -0.5}, "Pt 5d": {"electrons_per_atom": 7.6, "centre_eV": -4.08, "lower_mark_eV": -6.5, "upper_mark_eV": -0.5}, "O 2p": {"electrons_per_atom": 5.0, "centre_eV": -3.08, "lower_mark_eV": -6.0, "upper_mark_eV": -0.9}}, "states_at_the_fermi_level_per_eV_per_atom": 0.28, "mean_states_per_eV_per_atom_in_ranges_from_the_fermi_level": {"−1.5 to 0 eV": 0.74, "−0.3 to 0 eV": 0.57, "0 to 0.3 eV": 0.22, "0 to 1.5 eV": 0.068}, "shares_at_the_fermi_level_percent": {"O 2p": 48, "Pt 5d": 31, "Eu 4f": 16, "Ba 5d": 3, "the rest": 2}, "states_at_the_fermi_level_per_eV_per_atom_of_its_element": {"Ba 5d": 0.036, "Eu 5d": 0.014, "Eu 4f": 0.89, "Pt 5d": 0.56, "O 2p": 0.22}}, "ground_state": {"method": "r²SCAN", "program": "our DFT code", "energy_above_hull_meV_per_atom": 3, "magnetic_order": "ferromagnetic"}, "notes_on_the_results": {"notes": ["Within 1.5 eV of the Fermi level the density of states, per eV and atom and averaged over about 0.1 eV, is highest (1.00) at −0.40 eV. It stays above half of that from −2.88 to −0.12 eV, which reaches beyond those 1.5 eV. Within 1.5 eV of the Fermi level it is lowest (0.000) at +1.45 eV.", "The remaining notes are on the crystal's structure and ground state.", "Its Eu has a moment of about 6 μB, which marks it as trivalent, or nearly so. The real trivalent ion has no moment in its ground state, since its orbital moment, which is left out here, cancels its spin. r²SCAN also puts its one empty majority-spin 4f level at or just above the Fermi level, which closes any real gap or makes it far too narrow.", "The ground state's Fermi level lies about 0.4 eV below a gap of about 2.1 eV, with 2 holes between them for every 20 atoms. r²SCAN puts europium's filled 4f states too high, which often closes a gap, and then makes its magnetic order unreliable. In that functional the crystal's electrons nearly fill whole bands, so the real one may well be a semiconductor."]}, "run_times": {"this_property": ["Our DFT code, r²SCAN single point with density of states, 2 runs (20 atoms, 7×7×7 k-mesh, 14×14×14 k-mesh for the density of states, spin-polarised): 5.5 to 6.4 min each on 16 vCPUs (AMD EPYC).", "Of these, the runs added for the analysis of the shells (methods run: r²SCAN) used 88 vCPU-minutes.", "Of these, the runs added for the analysis of the Fermi level (methods run: r²SCAN) used 1.7 vCPU-hours.", "A calculation may also rest on runs that weren't added for it."]}}